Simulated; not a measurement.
{"formula": "CaHf(SO4)3", "space_group": "R3c", "property": "electric field gradients and quadrupole couplings", "method": {"name": "r²SCAN", "program": "dft", "known_error": "In our tests on 74 crystals, 83 quadrupole couplings of various elements lay typically 10% from the measured ones, and within 25% four times in five, though small ones can be far off."}, "notes": ["The gradients are for atoms at rest. Vzz is the tensor's principal value of largest size. A coupling is the size of eQVzz/h, for the isotope's tabulated quadrupole moment Q (Stone, IAEA, INDC(NDS)-0833, 2021). A site's number counts its element's sites in the structure's order.", "Spin–orbit coupling is left out, which can move the gradients at and beside Hf. In our tests it moved some heavy elements' by next to nothing, and Bi's in Bi₂Se₃ by over half.", "The remaining notes are on the crystal's structure and ground state.", "The gap in r²SCAN is typically 20 to 30% too narrow, by our tests."], "structure": {"cell": {"a": 8.948, "c": 23.542}, "sites": [["Ca", "6a", 0, 0, -0.0015], ["Hf", "6a", 0, 0, 0.2103], ["S", "18b", 0.0702, 0.3718, 0.2763], ["O", "18b", 0.0279, 0.207, 0.5617], ["O", "18b", 0.0786, 0.2126, 0.2616], ["O", "18b", 0.0914, 0.4363, 0.6277], ["O", "18b", 0.194, 0.452, 0.3253]], "relaxed_in": "r²SCAN", "starting_structure": "a calculated one from the Materials Project"}, "values": {"sites": {"Ca": {"Vzz_1e21_V_per_m2": 1.6, "asymmetry": 0.0, "isotope": "43Ca", "quadrupole_coupling_size_MHz": 1.58, "highest_NQR_line_MHz": 0.338}, "Hf": {"Vzz_1e21_V_per_m2": -3.12, "asymmetry": 0.0, "isotope": "177Hf", "quadrupole_coupling_size_MHz": 254, "highest_NQR_line_MHz": 54.5}, "S": {"Vzz_1e21_V_per_m2": -4.06, "asymmetry": 0.42, "isotope": "33S", "quadrupole_coupling_size_MHz": 6.82, "highest_NQR_line_MHz": 3.51}, "O1": {"Vzz_1e21_V_per_m2": 13.0, "asymmetry": 0.08, "Vzz_axis": "towards a neighbouring S", "isotope": "17O", "quadrupole_coupling_size_MHz": 8.05, "highest_NQR_line_MHz": 2.41}, "O2": {"Vzz_1e21_V_per_m2": 14.4, "asymmetry": 0.11, "Vzz_axis": "towards a neighbouring S", "isotope": "17O", "quadrupole_coupling_size_MHz": 8.94, "highest_NQR_line_MHz": 2.68}, "O3": {"Vzz_1e21_V_per_m2": 13.3, "asymmetry": 0.1, "Vzz_axis": "towards a neighbouring S", "isotope": "17O", "quadrupole_coupling_size_MHz": 8.22, "highest_NQR_line_MHz": 2.46}, "O4": {"Vzz_1e21_V_per_m2": 14.6, "asymmetry": 0.1, "Vzz_axis": "towards a neighbouring S", "isotope": "17O", "quadrupole_coupling_size_MHz": 9.05, "highest_NQR_line_MHz": 2.71}}}, "ground_state": {"method": "r²SCAN", "program": "dft", "energy_above_hull_meV_per_atom": 0, "magnetic_order": "none"}, "notes_on_the_results": {"notes": ["By Löwdin's projections, O2's p orbital along the axis of Vzz holds 1.45 electrons, and the two across it 1.78 each on average; O3's p orbital along the axis of Vzz holds 1.46 electrons, and the two across it 1.78 each on average; O4's p orbital along the axis of Vzz holds 1.45 electrons, and the two across it 1.79 each on average. These counts move charge from anions to cations, so they compare only between sites with like neighbours, and to about 0.03 electron. In our tests such counts followed large changes of a gradient, but not always those of about 10%."]}, "run_times": {"this_property": ["r²SCAN single point with electric field gradients (34 atoms, 108 k-points): 17 s on 16 vCPUs (AMD EPYC).", "r²SCAN single point (34 atoms, 108 k-points): 25 s on 16 vCPUs (AMD EPYC).", "Together these used 11 vCPU-minutes."]}}